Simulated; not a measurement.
{"formula": "Sr2NiCuP2", "space_group": "P-6m2", "property": "relaxed structure and formation energy", "method": {"name": "r²SCAN", "program": "dft", "known_error": "On compounds other than oxides and halides in our tests, it missed measured formation enthalpies by 0.06 eV per atom and volumes by 1.6% on average. Its competing phases and elements may have used any of our builds. Put on one zero, their energies agreed within 0.13 meV per atom in nine of ten, but about one magnetic run in fifty ended in another state."}, "notes": ["A learned potential took the relaxation's first steps, and DFT finished it. No distortion of lower symmetry was looked for, except any that an order of spins or orbitals brings, so the crystal may be unstable against one.", "The hull is built from a list of measured and predicted phases of these elements, in the same method. Most of those were relaxed by a learned potential and then loosely by DFT, which in a few left the potential's cell as it was.", "In our tests the cohesive energies of 22 transition metals missed by 0.4 eV per atom on average, and a compound carries its elements' errors in proportion.", "The states at the Fermi level are averaged over about 0.1 eV.", "A label such as P1 counts that element's sites, in the structure's order.", "Our list of phases has no other structure of this formula, so none was compared."], "structure": {"cell": {"a": 3.991, "c": 8.808}, "sites": [["Sr", "2g", 0, 0, 0.2461], ["Ni", "1c", "1/3", "2/3", 0], ["Cu", "1f", "2/3", "1/3", 0.5], ["P", "1d", "1/3", "2/3", 0.5], ["P", "1e", "2/3", "1/3", 0]], "relaxed_in": "r²SCAN", "before_relaxation": {"source": "a calculated one from the Open Quantum Materials Database", "space_group": "P-6m2", "cell": {"a": 4.01, "c": 8.791}, "sites": [["Sr", "2g", 0, 0, 0.2449], ["Ni", "1c", "1/3", "2/3", 0], ["Cu", "1f", "2/3", "1/3", 0.5], ["P", "1d", "1/3", "2/3", 0.5], ["P", "1e", "2/3", "1/3", 0]]}}, "values": {"formation_energy_eV_per_atom": -0.951, "energy_above_hull_meV_per_atom": 30, "cohesive_energy_eV_per_atom": 4.1, "band_gap_eV": 0.0, "states_at_fermi_level_per_eV_per_atom": 0.3, "unenhanced_sommerfeld_coefficient_mJ_per_K2_per_mol_of_atoms": 0.71, "density_g_per_cm3": 4.91, "volume_Å3_per_atom": 20.25, "magnetic_order": "none", "dimensions_of_bonding": 3, "is_polar": false, "nearest_neighbours_Å": {"Cu–P": 2.3, "Ni–P": 2.3, "Sr–Ni": 3.16}, "neighbours": {"Sr": "3 Ni at 3.16 Å, 6 P (3 at 3.16 and 3 at 3.21 Å) and 3 Cu at 3.21 Å [SrP₆ octahedron, angles 77 to 102°]", "Ni": "3 P at 2.30 Å and 6 Sr at 3.16 Å [NiP₃ trigonal plane]", "Cu": "3 P at 2.30 Å and 6 Sr at 3.21 Å [CuP₃ trigonal plane]", "P1": "3 Cu at 2.30 Å and 6 Sr at 3.21 Å [PCu₃Sr₆ tricapped trigonal prism]", "P2": "3 Ni at 2.30 Å and 6 Sr at 3.16 Å [PNi₃Sr₆ tricapped trigonal prism]"}, "shortest_distances_of_other_pairs_Å": {"Sr–Sr": 3.99, "Ni–Ni": 3.99, "Cu–Cu": 3.99}, "lowest_mixture_of_other_formulas": [{"formula": "SrCuP", "space_group": "P6_3/mmc", "share_of_atoms": 0.5, "formation_energy_eV_per_atom": -0.958, "structure_is_from": "the Materials Project"}, {"formula": "SrNiP", "space_group": "Cmce", "share_of_atoms": 0.5, "formation_energy_eV_per_atom": -1.005, "structure_is_by_analogy": true}], "energy_above_that_mixture_meV_per_atom": 30}, "notes_on_the_results": {"notes": ["Through its 6 P, Sr shares faces with 2 Sr, edges with 6 Sr, 3 Ni and 3 Cu, and corners with 12 Sr (Sr–P–Sr 137 to 138°), 3 Ni and 3 Cu. Through its 3 P, Ni shares edges with 6 Sr, and corners with 6 Sr and 6 Ni (Ni–P–Ni 120°). Through its 3 P, Cu shares edges with 6 Sr, and corners with 6 Sr and 6 Cu (Cu–P–Cu 120°).", "The formation energy is relative to fcc Sr (ferromagnetic in r²SCAN, unlike the real metal; the moments lower that metal by about 8 meV per Sr atom), ferromagnetic fcc Ni, fcc Cu and black P (measured enthalpies usually start from red P or else from white P, which lies higher).", "No lower state came from starting with parallel or opposed spins."]}, "run_times": {"relaxation_and_ground_state": ["The learned potential PET-OMat, first guess at the structure, which DFT may not use (6 atoms): 9 s on 4 vCPUs (Intel Xeon).", "r²SCAN single point, 8 runs: from 9 s (6 atoms, 400 k-points, light settings) to 37 s (12 atoms, 162 k-points, spin-polarised, light settings) on 4 vCPUs (Intel Xeon), summing to 2.4 min.", "r²SCAN single point, 2 runs (12 atoms, 200 k-points, spin-polarised, light settings): 12 to 32 s each on 16 vCPUs.", "r²SCAN relaxation (6 atoms, 500 k-points, 5 steps): 19 s on 4 vCPUs (Intel Xeon).", "r²SCAN single point with band energies (6 atoms, 500 k-points, bands at 185 k-points): 17 s on 4 vCPUs (Intel Xeon).", "Together these used 24 vCPU-minutes."]}}